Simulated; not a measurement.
{"series": "Ions by the loss of X from SnX4, in the gas", "what_changes": "the ligand X", "about": "These values are gathered from the members' own records, and the series may have further members that aren't given here. A pair of members is compared in the methods that have both. The methods disagree on it if two put it in opposite orders, each by more than any stated margin, and it's otherwise too close to tell if one is within that margin. Signs are counted likewise. A percentage is null where the mean size is within the margin. Agreement between methods doesn't show that they're right.", "quantities": [{"quantity": "the threshold at 0 K of dissociative attachment, with the electron on what is lost, in eV", "methods_and_checks": ["A threshold is the least energy that an electron has to bring for the parts at rest, with no barrier or resonance calculated, and a negative one means that the step gives out energy. Single points in PySCF, in a triple-zeta basis with diffuse functions (quadruple zeta for CCSD(T)), on ωB97X-D3(BJ) structures, with a shared spin–orbit shift and, unless the value is vertical, zero-point energy. A member may never have been made. Each ion has the lowest form that any start reached. Other isomers weren't searched for, and may lie lower. Thresholds of attachment aren't checked against measurements."], "members": [{"member": "e⁻ + SnMe4 → SnMe3 + CH3⁻ (X = Me)", "ωB97M-V": 2.95, "PBE0-D3(BJ)": 2.97, "r²SCAN-D4": 2.83, "B2GP-PLYP-D3(BJ)": 2.98, "CCSD(T)": 2.96}, {"member": "e⁻ + SnEt4 → SnEt3 + C2H5⁻ (X = Et)", "ωB97M-V": 3.01, "PBE0-D3(BJ)": 3.03, "r²SCAN-D4": 2.87, "B2GP-PLYP-D3(BJ)": 3.07, "CCSD(T)": 3.04}, {"member": "e⁻ + Sn(vinyl)4 → Sn(vinyl)3 + C2H3⁻ (X = vinyl, vinyl)", "ωB97M-V": 2.57, "PBE0-D3(BJ)": 2.61, "r²SCAN-D4": 2.45, "B2GP-PLYP-D3(BJ)": 2.67}, {"member": "e⁻ + Sn(SiH3)4 → Sn(SiH3)3 + SiH3⁻ (X = SiH3, silyl)", "ωB97M-V": 1.31, "PBE0-D3(BJ)": 1.37, "r²SCAN-D4": 1.26, "B2GP-PLYP-D3(BJ)": 1.51, "CCSD(T)": 1.37}, {"member": "e⁻ + SnF4 → SnF3 + F⁻ (X = F)", "ωB97M-V": 1.17, "PBE0-D3(BJ)": 1.15, "r²SCAN-D4": 1.17, "B2GP-PLYP-D3(BJ)": 1.14, "CCSD(T)": 1.33}, {"member": "e⁻ + SnCl4 → SnCl3 + Cl⁻ (X = Cl)", "ωB97M-V": -0.03, "PBE0-D3(BJ)": -0.04, "r²SCAN-D4": -0.11, "B2GP-PLYP-D3(BJ)": -0.02, "CCSD(T)": 0.07}, {"member": "e⁻ + SnBr4 → SnBr3 + Br⁻ (X = Br)", "ωB97M-V": -0.35, "PBE0-D3(BJ)": -0.36, "r²SCAN-D4": -0.44, "B2GP-PLYP-D3(BJ)": -0.31, "CCSD(T)": -0.29}, {"member": "e⁻ + SnI4 → SnI3 + I⁻ (X = I)", "ωB97M-V": -0.72, "PBE0-D3(BJ)": -0.71, "r²SCAN-D4": -0.85, "B2GP-PLYP-D3(BJ)": -0.62, "CCSD(T)": -0.69}, {"member": "e⁻ + Sn(NCO)4 → Sn(NCO)3 + NCO⁻ (X = NCO, isocyanato)", "ωB97M-V": 0.08, "PBE0-D3(BJ)": 0.06, "r²SCAN-D4": -0.05, "B2GP-PLYP-D3(BJ)": 0.09}, {"member": "e⁻ + Sn(NH2)4 → Sn(NH2)3 + NH2⁻ (X = NH2, amido)", "ωB97M-V": 2.47, "PBE0-D3(BJ)": 2.42, "r²SCAN-D4": 2.25, "B2GP-PLYP-D3(BJ)": 2.44, "CCSD(T)": 2.49}, {"member": "e⁻ + Sn(NHMe)4 → Sn(NHMe)3 + NHMe⁻ (X = NHMe, methylamido)", "ωB97M-V": 2.35, "PBE0-D3(BJ)": 2.24, "r²SCAN-D4": 2.02, "B2GP-PLYP-D3(BJ)": 2.34}, {"member": "e⁻ + Sn(NMe2)4 → Sn(NMe2)3 + NMe2⁻ (X = NMe2, dimethylamido)", "ωB97M-V": 1.96, "PBE0-D3(BJ)": 1.77, "r²SCAN-D4": 1.47, "B2GP-PLYP-D3(BJ)": 1.93}, {"member": "e⁻ + Sn(NEtMe)4 → Sn(NEtMe)3 + NEtMe⁻ (X = NEtMe, ethylmethylamido)", "ωB97M-V": 1.92, "PBE0-D3(BJ)": 1.71, "r²SCAN-D4": 1.43, "B2GP-PLYP-D3(BJ)": 1.86}, {"member": "e⁻ + Sn(OH)4 → Sn(OH)3 + OH⁻ (X = OH, hydroxo)", "ωB97M-V": 2.04, "PBE0-D3(BJ)": 2.02, "r²SCAN-D4": 1.95, "B2GP-PLYP-D3(BJ)": 2.0, "CCSD(T)": 2.11}, {"member": "e⁻ + Sn(OMe)4 → Sn(OMe)3 + OCH3⁻ (X = OMe, methoxo)", "ωB97M-V": 1.58, "PBE0-D3(BJ)": 1.46, "r²SCAN-D4": 1.34, "B2GP-PLYP-D3(BJ)": 1.61, "CCSD(T)": 1.73}, {"member": "e⁻ + Sn(OEt)4 → Sn(OEt)3 + OEt⁻ (X = OEt, ethoxo)", "ωB97M-V": 1.62, "PBE0-D3(BJ)": 1.48, "r²SCAN-D4": 1.36, "B2GP-PLYP-D3(BJ)": 1.62}, {"member": "e⁻ + Sn(OtBu)4 → Sn(OtBu)3 + OtBu⁻ (X = OtBu, tert-butoxo)", "ωB97M-V": 1.63, "PBE0-D3(BJ)": 1.49, "r²SCAN-D4": 1.34, "B2GP-PLYP-D3(BJ)": 1.61}, {"member": "e⁻ + Sn(SH)4 → Sn(SH)3 + SH⁻ (X = SH, sulfanyl)", "ωB97M-V": 0.62, "PBE0-D3(BJ)": 0.63, "r²SCAN-D4": 0.52, "B2GP-PLYP-D3(BJ)": 0.66, "CCSD(T)": 0.66}, {"member": "e⁻ + Sn(SMe)4 → Sn(SMe)3 + SMe⁻ (X = SMe, methanethiolato)", "ωB97M-V": 1.02, "PBE0-D3(BJ)": 1.03, "r²SCAN-D4": 0.9, "B2GP-PLYP-D3(BJ)": 1.08}], "agreement": {"margin": 0.05, "all methods": {"on_each_member's_sign": {"agree": 17, "disagree": 1, "too_close_to_tell": 1}, "on_each_pair's_order": {"agree": 165, "disagree": 0, "too_close_to_tell": 6}}, "PBE0-D3(BJ) against ωB97M-V": {"on_each_member's_sign": {"agree": 18, "disagree": 0, "too_close_to_tell": 1}, "on_each_pair's_order": {"agree": 167, "disagree": 0, "too_close_to_tell": 4}, "mean_difference": -0.0458, "mean_absolute_difference_as_percent_of_the_mean_size": 4.1, "mean_absolute_difference_in_changes_between_members_as_percent_of_their_mean_size": 7.1}, "r²SCAN-D4 against ωB97M-V": {"on_each_member's_sign": {"agree": 17, "disagree": 0, "too_close_to_tell": 2}, "on_each_pair's_order": {"agree": 166, "disagree": 0, "too_close_to_tell": 5}, "mean_difference": -0.184, "mean_absolute_difference_as_percent_of_the_mean_size": 11.9, "mean_absolute_difference_in_changes_between_members_as_percent_of_their_mean_size": 11.6}, "B2GP-PLYP-D3(BJ) against ωB97M-V": {"on_each_member's_sign": {"agree": 18, "disagree": 0, "too_close_to_tell": 1}, "on_each_pair's_order": {"agree": 167, "disagree": 0, "too_close_to_tell": 4}, "mean_difference": 0.0242, "mean_absolute_difference_as_percent_of_the_mean_size": 3.1, "mean_absolute_difference_in_changes_between_members_as_percent_of_their_mean_size": 5.4}, "CCSD(T) against ωB97M-V": {"on_each_member's_sign": {"agree": 10, "disagree": 0, "too_close_to_tell": 1}, "on_each_pair's_order": {"agree": 54, "disagree": 0, "too_close_to_tell": 1}, "mean_difference": 0.0664, "mean_absolute_difference_as_percent_of_the_mean_size": 4.5, "mean_absolute_difference_in_changes_between_members_as_percent_of_their_mean_size": 3.7}}}, {"quantity": "the threshold at 0 K of dissociative ionisation, in eV", "methods_and_checks": ["A threshold is the least energy that an electron has to bring for the parts at rest, with no barrier or resonance calculated, and a negative one means that the step gives out energy. Single points in PySCF, in a triple-zeta basis with diffuse functions (quadruple zeta for CCSD(T)), on ωB97X-D3(BJ) structures, with a shared spin–orbit shift and, unless the value is vertical, zero-point energy. A member may never have been made. Each ion has the lowest form that any start reached. Other isomers weren't searched for, and may lie lower. The check that follows covers only the members that are marked as within it. On 16 measured thresholds of dissociative ionisation (of halomethanes, three hydrides and three carbonyls), ωB97M-V is off by a mean of 0.25 eV (2.1%), which passes the limit of 3% that was set beforehand, as do its trends."], "members": [{"member": "e⁻ + SnMe4 → SnMe3⁺ + CH3 + 2 e⁻ (X = Me)", "ωB97M-V": 9.3, "PBE0-D3(BJ)": 9.19, "r²SCAN-D4": 9.1, "B2GP-PLYP-D3(BJ)": 9.22, "CCSD(T)": 9.38}, {"member": "e⁻ + SnEt4 → SnEt3⁺ + C2H5 + 2 e⁻ (X = Et)", "ωB97M-V": 8.88, "PBE0-D3(BJ)": 8.72, "r²SCAN-D4": 8.61, "B2GP-PLYP-D3(BJ)": 8.81, "CCSD(T)": 8.98}, {"member": "e⁻ + Sn(vinyl)4 → Sn(vinyl)3⁺ + C2H3 + 2 e⁻ (X = vinyl, vinyl)", "ωB97M-V": 9.45, "PBE0-D3(BJ)": 9.3, "r²SCAN-D4": 9.18, "B2GP-PLYP-D3(BJ)": 9.41}, {"member": "e⁻ + Sn(SiH3)4 → Sn(SiH3)3⁺ + SiH3 + 2 e⁻ (X = SiH3, silyl)", "ωB97M-V": 9.52, "PBE0-D3(BJ)": 9.48, "r²SCAN-D4": 9.43, "B2GP-PLYP-D3(BJ)": 9.49, "CCSD(T)": 9.56}, {"member": "e⁻ + SnF4 → SnF3⁺ + F + 2 e⁻ (X = F)", "ωB97M-V": 14.65, "PBE0-D3(BJ)": 14.53, "r²SCAN-D4": 14.67, "B2GP-PLYP-D3(BJ)": 14.66, "CCSD(T)": 14.77}, {"member": "e⁻ + SnCl4 → SnCl3⁺ + Cl + 2 e⁻ (X = Cl)", "ωB97M-V": 12.23, "PBE0-D3(BJ)": 12.17, "r²SCAN-D4": 12.24, "B2GP-PLYP-D3(BJ)": 12.17, "CCSD(T)": 12.23}, {"member": "e⁻ + SnBr4 → SnBr3⁺ + Br + 2 e⁻ (X = Br)", "ωB97M-V": 11.14, "PBE0-D3(BJ)": 11.17, "r²SCAN-D4": 11.22, "B2GP-PLYP-D3(BJ)": 11.15, "CCSD(T)": 11.19}, {"member": "e⁻ + SnI4 → SnI3⁺ + I + 2 e⁻ (X = I)", "ωB97M-V": 9.94, "PBE0-D3(BJ)": 9.97, "r²SCAN-D4": 9.93, "B2GP-PLYP-D3(BJ)": 9.93, "CCSD(T)": 9.88}, {"member": "e⁻ + Sn(NCO)4 → Sn(NCO)3⁺ + NCO + 2 e⁻ (X = NCO, isocyanato)", "ωB97M-V": 12.12, "PBE0-D3(BJ)": 12.06, "r²SCAN-D4": 12.0, "B2GP-PLYP-D3(BJ)": 12.25}, {"member": "e⁻ + Sn(NH2)4 → Sn(NH2)3⁺ + NH2 + 2 e⁻ (X = NH2, amido)", "note": "Sn(NH2)3⁺ keeps 2 imaginary modes, of up to 77i cm⁻¹, which pushing the atoms that way didn't remove.", "ωB97M-V": 9.7, "PBE0-D3(BJ)": 9.58, "r²SCAN-D4": 9.57, "B2GP-PLYP-D3(BJ)": 9.67, "CCSD(T)": 9.8}, {"member": "e⁻ + Sn(NHMe)4 → Sn(NHMe)3⁺ + NHMe + 2 e⁻ (X = NHMe, methylamido)", "ωB97M-V": 9.02, "PBE0-D3(BJ)": 8.85, "r²SCAN-D4": 8.78, "B2GP-PLYP-D3(BJ)": 8.96}, {"member": "e⁻ + Sn(NMe2)4 → Sn(NMe2)3⁺ + NMe2 + 2 e⁻ (X = NMe2, dimethylamido)", "ωB97M-V": 8.7, "PBE0-D3(BJ)": 8.5, "r²SCAN-D4": 8.39, "B2GP-PLYP-D3(BJ)": 8.62}, {"member": "e⁻ + Sn(NEtMe)4 → Sn(NEtMe)3⁺ + NEtMe + 2 e⁻ (X = NEtMe, ethylmethylamido)", "note": "In ωB97M-V the form found of Sn(NEtMe)3⁺ lies 0.11 eV above Sn(NEtMe)2 and NEtMe⁺ (rearranged), so it's at best metastable, and a loose complex of those would be lower.", "ωB97M-V": 8.54, "PBE0-D3(BJ)": 8.29, "r²SCAN-D4": 8.17, "B2GP-PLYP-D3(BJ)": 8.43}, {"member": "e⁻ + Sn(OH)4 → Sn(OH)3⁺ + OH + 2 e⁻ (X = OH, hydroxo)", "ωB97M-V": 11.81, "PBE0-D3(BJ)": 11.66, "r²SCAN-D4": 11.71, "B2GP-PLYP-D3(BJ)": 11.78, "CCSD(T)": 11.91}, {"member": "e⁻ + Sn(OMe)4 → Sn(OMe)3⁺ + OCH3 + 2 e⁻ (X = OMe, methoxo)", "ωB97M-V": 10.67, "PBE0-D3(BJ)": 10.46, "r²SCAN-D4": 10.42, "B2GP-PLYP-D3(BJ)": 10.64, "CCSD(T)": 10.79}, {"member": "e⁻ + Sn(OEt)4 → Sn(OEt)3⁺ + OEt + 2 e⁻ (X = OEt, ethoxo)", "note": "OEt keeps 1 imaginary mode, of up to 64i cm⁻¹, which pushing the atoms that way didn't remove.", "ωB97M-V": 10.4, "PBE0-D3(BJ)": 10.15, "r²SCAN-D4": 10.11, "B2GP-PLYP-D3(BJ)": 10.37}, {"member": "e⁻ + Sn(OtBu)4 → Sn(OtBu)3⁺ + OtBu + 2 e⁻ (X = OtBu, tert-butoxo)", "ωB97M-V": 10.27, "PBE0-D3(BJ)": 9.97, "r²SCAN-D4": 9.89, "B2GP-PLYP-D3(BJ)": 10.19}, {"member": "e⁻ + Sn(SH)4 → Sn(SH)3⁺ + SH + 2 e⁻ (X = SH, sulfanyl)", "ωB97M-V": 10.08, "PBE0-D3(BJ)": 10.04, "r²SCAN-D4": 10.02, "B2GP-PLYP-D3(BJ)": 10.02, "CCSD(T)": 10.09}, {"member": "e⁻ + Sn(SMe)4 → Sn(SMe)3⁺ + SMe + 2 e⁻ (X = SMe, methanethiolato)", "ωB97M-V": 9.37, "PBE0-D3(BJ)": 9.26, "r²SCAN-D4": 9.17, "B2GP-PLYP-D3(BJ)": 9.3}], "agreement": {"margin": 0.05, "all methods": {"on_each_member's_sign": {"agree": 19, "disagree": 0}, "on_each_pair's_order": {"agree": 167, "disagree": 2, "too_close_to_tell": 2}}, "PBE0-D3(BJ) against ωB97M-V": {"on_each_member's_sign": {"agree": 19, "disagree": 0}, "on_each_pair's_order": {"agree": 168, "disagree": 1, "too_close_to_tell": 2}, "mean_difference": -0.128, "mean_absolute_difference_as_percent_of_the_mean_size": 1.3, "mean_absolute_difference_in_changes_between_members_as_percent_of_their_mean_size": 6.4}, "r²SCAN-D4 against ωB97M-V": {"on_each_member's_sign": {"agree": 19, "disagree": 0}, "on_each_pair's_order": {"agree": 168, "disagree": 1, "too_close_to_tell": 2}, "mean_difference": -0.167, "mean_absolute_difference_as_percent_of_the_mean_size": 1.7, "mean_absolute_difference_in_changes_between_members_as_percent_of_their_mean_size": 9.7}, "B2GP-PLYP-D3(BJ) against ωB97M-V": {"on_each_member's_sign": {"agree": 19, "disagree": 0}, "on_each_pair's_order": {"agree": 170, "disagree": 1}, "mean_difference": -0.0379, "mean_absolute_difference_as_percent_of_the_mean_size": 0.5, "mean_absolute_difference_in_changes_between_members_as_percent_of_their_mean_size": 3.2}, "CCSD(T) against ωB97M-V": {"on_each_member's_sign": {"agree": 11, "disagree": 0}, "on_each_pair's_order": {"agree": 55, "disagree": 0}, "mean_difference": 0.06, "mean_absolute_difference_as_percent_of_the_mean_size": 0.7, "mean_absolute_difference_in_changes_between_members_as_percent_of_their_mean_size": 3.6}}}, {"quantity": "the threshold at 0 K of dissociative attachment, with the electron on what remains, in eV", "methods_and_checks": ["A threshold is the least energy that an electron has to bring for the parts at rest, with no barrier or resonance calculated, and a negative one means that the step gives out energy. Single points in PySCF, in a triple-zeta basis with diffuse functions (quadruple zeta for CCSD(T)), on ωB97X-D3(BJ) structures, with a shared spin–orbit shift and, unless the value is vertical, zero-point energy. A member may never have been made. Each ion has the lowest form that any start reached. Other isomers weren't searched for, and may lie lower. Thresholds of attachment aren't checked against measurements."], "members": [{"member": "e⁻ + SnMe4 → SnMe3⁻ + CH3 (X = Me)", "ωB97M-V": 1.44, "PBE0-D3(BJ)": 1.42, "r²SCAN-D4": 1.19, "B2GP-PLYP-D3(BJ)": 1.37, "CCSD(T)": 1.39}, {"member": "e⁻ + SnEt4 → SnEt3⁻ + C2H5 (X = Et)", "ωB97M-V": 1.15, "PBE0-D3(BJ)": 1.13, "r²SCAN-D4": 0.87, "B2GP-PLYP-D3(BJ)": 1.13, "CCSD(T)": 1.14}, {"member": "e⁻ + Sn(vinyl)4 → Sn(vinyl)3⁻ + C2H3 (X = vinyl, vinyl)", "ωB97M-V": 1.29, "PBE0-D3(BJ)": 1.26, "r²SCAN-D4": 1.01, "B2GP-PLYP-D3(BJ)": 1.3}, {"member": "e⁻ + Sn(SiH3)4 → Sn(SiH3)3⁻ + SiH3 (X = SiH3, silyl)", "ωB97M-V": 0.17, "PBE0-D3(BJ)": 0.13, "r²SCAN-D4": -0.02, "B2GP-PLYP-D3(BJ)": 0.21, "CCSD(T)": 0.13}, {"member": "e⁻ + SnF4 → SnF3⁻ + F (X = F)", "ωB97M-V": 0.37, "PBE0-D3(BJ)": 0.34, "r²SCAN-D4": 0.49, "B2GP-PLYP-D3(BJ)": 0.31, "CCSD(T)": 0.5}, {"member": "e⁻ + SnCl4 → SnCl3⁻ + Cl (X = Cl)", "ωB97M-V": -0.53, "PBE0-D3(BJ)": -0.51, "r²SCAN-D4": -0.51, "B2GP-PLYP-D3(BJ)": -0.64, "CCSD(T)": -0.54}, {"member": "e⁻ + SnBr4 → SnBr3⁻ + Br (X = Br)", "ωB97M-V": -1.13, "PBE0-D3(BJ)": -1.01, "r²SCAN-D4": -1.01, "B2GP-PLYP-D3(BJ)": -1.11, "CCSD(T)": -1.1}, {"member": "e⁻ + SnI4 → SnI3⁻ + I (X = I)", "ωB97M-V": -1.71, "PBE0-D3(BJ)": -1.54, "r²SCAN-D4": -1.61, "B2GP-PLYP-D3(BJ)": -1.58, "CCSD(T)": -1.67}, {"member": "e⁻ + Sn(NCO)4 → Sn(NCO)3⁻ + NCO (X = NCO, isocyanato)", "ωB97M-V": -0.82, "PBE0-D3(BJ)": -0.78, "r²SCAN-D4": -0.88, "B2GP-PLYP-D3(BJ)": -0.77}, {"member": "e⁻ + Sn(NH2)4 → Sn(NH2)3⁻ + NH2 (X = NH2, amido)", "ωB97M-V": 1.14, "PBE0-D3(BJ)": 1.1, "r²SCAN-D4": 0.94, "B2GP-PLYP-D3(BJ)": 1.09, "CCSD(T)": 1.13}, {"member": "e⁻ + Sn(NHMe)4 → Sn(NHMe)3⁻ + NHMe (X = NHMe, methylamido)", "ωB97M-V": 0.69, "PBE0-D3(BJ)": 0.66, "r²SCAN-D4": 0.45, "B2GP-PLYP-D3(BJ)": 0.72}, {"member": "e⁻ + Sn(NMe2)4 → Sn(NMe2)3⁻ + NMe2 (X = NMe2, dimethylamido)", "ωB97M-V": 0.12, "PBE0-D3(BJ)": 0.05, "r²SCAN-D4": -0.19, "B2GP-PLYP-D3(BJ)": 0.18}, {"member": "e⁻ + Sn(NEtMe)4 → Sn(NEtMe)3⁻ + NEtMe (X = NEtMe, ethylmethylamido)", "ωB97M-V": 0.14, "PBE0-D3(BJ)": 0.05, "r²SCAN-D4": -0.2, "B2GP-PLYP-D3(BJ)": 0.16}, {"member": "e⁻ + Sn(OH)4 → Sn(OH)3⁻ + OH (X = OH, hydroxo)", "ωB97M-V": 0.74, "PBE0-D3(BJ)": 0.73, "r²SCAN-D4": 0.72, "B2GP-PLYP-D3(BJ)": 0.72, "CCSD(T)": 0.84}, {"member": "e⁻ + Sn(OMe)4 → Sn(OMe)3⁻ + OCH3 (X = OMe, methoxo)", "ωB97M-V": -0.08, "PBE0-D3(BJ)": -0.13, "r²SCAN-D4": -0.18, "B2GP-PLYP-D3(BJ)": 0.03, "CCSD(T)": 0.12}, {"member": "e⁻ + Sn(OEt)4 → Sn(OEt)3⁻ + OEt (X = OEt, ethoxo)", "note": "OEt keeps 1 imaginary mode, of up to 64i cm⁻¹, which pushing the atoms that way didn't remove.", "ωB97M-V": -0.01, "PBE0-D3(BJ)": -0.07, "r²SCAN-D4": -0.11, "B2GP-PLYP-D3(BJ)": 0.08}, {"member": "e⁻ + Sn(OtBu)4 → Sn(OtBu)3⁻ + OtBu (X = OtBu, tert-butoxo)", "ωB97M-V": 0.39, "PBE0-D3(BJ)": 0.31, "r²SCAN-D4": 0.24, "B2GP-PLYP-D3(BJ)": 0.48}, {"member": "e⁻ + Sn(SH)4 → Sn(SH)3⁻ + SH (X = SH, sulfanyl)", "ωB97M-V": -0.25, "PBE0-D3(BJ)": -0.21, "r²SCAN-D4": -0.29, "B2GP-PLYP-D3(BJ)": -0.3, "CCSD(T)": -0.29}, {"member": "e⁻ + Sn(SMe)4 → Sn(SMe)3⁻ + SMe (X = SMe, methanethiolato)", "ωB97M-V": -0.11, "PBE0-D3(BJ)": -0.07, "r²SCAN-D4": -0.17, "B2GP-PLYP-D3(BJ)": -0.12}], "agreement": {"margin": 0.05, "all methods": {"on_each_member's_sign": {"agree": 14, "disagree": 4, "too_close_to_tell": 1}, "on_each_pair's_order": {"agree": 154, "disagree": 4, "too_close_to_tell": 13}}, "PBE0-D3(BJ) against ωB97M-V": {"on_each_member's_sign": {"agree": 16, "disagree": 0, "too_close_to_tell": 3}, "on_each_pair's_order": {"agree": 163, "disagree": 0, "too_close_to_tell": 8}, "mean_difference": -0.00737, "mean_absolute_difference_as_percent_of_the_mean_size": 8.1, "mean_absolute_difference_in_changes_between_members_as_percent_of_their_mean_size": 7.5}, "r²SCAN-D4 against ωB97M-V": {"on_each_member's_sign": {"agree": 15, "disagree": 2, "too_close_to_tell": 2}, "on_each_pair's_order": {"agree": 157, "disagree": 2, "too_close_to_tell": 12}, "mean_difference": -0.119, "mean_absolute_difference_as_percent_of_the_mean_size": 24.3, "mean_absolute_difference_in_changes_between_members_as_percent_of_their_mean_size": 18.0}, "B2GP-PLYP-D3(BJ) against ωB97M-V": {"on_each_member's_sign": {"agree": 17, "disagree": 0, "too_close_to_tell": 2}, "on_each_pair's_order": {"agree": 163, "disagree": 0, "too_close_to_tell": 8}, "mean_difference": 0.0137, "mean_absolute_difference_as_percent_of_the_mean_size": 8.5, "mean_absolute_difference_in_changes_between_members_as_percent_of_their_mean_size": 8.0}, "CCSD(T) against ωB97M-V": {"on_each_member's_sign": {"agree": 10, "disagree": 1}, "on_each_pair's_order": {"agree": 53, "disagree": 0, "too_close_to_tell": 2}, "mean_difference": 0.0309, "mean_absolute_difference_as_percent_of_the_mean_size": 7.6, "mean_absolute_difference_in_changes_between_members_as_percent_of_their_mean_size": 7.7}}}]}